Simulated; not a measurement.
{"formula": "Li4ZrRuO6", "space_group": "C2", "property": "a calculation that gave no result", "of": {"calculation": "a calculation of field gradients", "settings": {"element": "Li", "spin_orbit": false}}, "method": {"name": "a calculation of field gradients, for the crystal as relaxed in r²SCAN", "program": "dft"}, "notes": ["The remaining notes are on the crystal's structure and ground state.", "r²SCAN can choose the wrong magnetic order, or give one to a crystal that really has none."], "caution": "The crystal's structure or ground state is in some doubt; see the notes after the results.", "structure": {"cell": {"a": 5.201, "b": 9.023, "c": 5.179, "beta": 109.11}, "sites": [["Li", "2a", 0, 0, 0], ["Li", "2a", 0, 0.3145, 0], ["Li", "2a", 0, 0.6872, 0], ["Li", "2b", 0, 0.1666, 0.5], ["Zr", "2b", 0, 0.4977, 0.5], ["Ru", "2b", 0, 0.8347, 0.5], ["O", "4c", 0.2458, 0.8349, 0.2629], ["O", "4c", 0.2414, 0.9863, 0.7389], ["O", "4c", 0.2306, 0.6714, 0.7356]], "relaxed_in": "r²SCAN", "starting_structure": "a calculated one from the Open Quantum Materials Database"}, "ground_state": {"method": "r²SCAN", "program": "dft", "energy_above_hull_meV_per_atom": 34, "magnetic_order": "antiferromagnetic"}, "notes_on_the_results": {"notes": ["The electrons settled in another state when they were calculated again.", "The remaining notes are on the crystal's structure and ground state.", "Without a U, the gap in r²SCAN of a compound with moments on an open d shell can be several times too narrow.", "The ground state leaves out spin–orbit coupling, which is strong on Ru, and can change or remove the moments, and with them the order and any gap."]}, "run_times": {"this_calculation": ["r²SCAN single point with electric field gradients, 3 runs (24 atoms, 432 k-points, spin-polarised): 2.1 to 3.4 min each on 16 vCPUs (Intel Xeon), summing to 8.0 min."]}}